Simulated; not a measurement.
{"formula": "Ag2MgAlS4", "space_group": "I-4", "property": "orbital make-up of the electronic states", "method": {"name": "r²SCAN, with Löwdin's projections of the states", "program": "our DFT code", "known_error": "In our tests on 61 crystals, our DFT code and VASP agreed within 0.05 eV on a centre and 1 point on a share nine times in ten, but another choice of orbitals often changes a share by 10 to 60% of itself, and typically moves a centre by 0.1 eV, or by 0.3 for an early metal's d and 0.7 for a metal's p."}, "notes": ["Our DFT code projects the states on free atoms' orbitals, made orthogonal by Löwdin's method, and our own script averages over energy, so counts and shares are approximate.", "A shell's centre is the mean energy of the middle 80% of its filled states, over all its element's atoms, and its marks are the means around their 10% and 90% points. Its count includes its share of the bonds, so a formally empty shell has one too.", "Energies are from the Fermi level, and states are counted down to −12 eV, or −17 for Al 3p and S 3p. A shell may have gaps between its marks, so its centre is a mean and needn't be a level. Weight in a distant band can pull a mark far out, and the centre too.", "Densities of states are of both spins, and are converged to about 5%, except beside narrow peaks and in dips. Those at the Fermi level are averaged over about 0.1 eV, so beside a steep edge they take in its tail.", "The rest of the states lies in shells that aren't named, such as most elements' outer s, or in no orbital, as between the atoms. Most metals' empty p shells aren't projected on, so their neighbours' counts and shares take in part of that weight."], "caution": "The crystal's structure or ground state is in some doubt; see the notes after the results.", "values": {"filled_shells": {"Ag 4d": {"electrons_per_atom": 9.7, "centre_eV": -3.1, "lower_mark_eV": -4.2, "upper_mark_eV": -1.0}, "Al 3p": {"electrons_per_atom": 1.6, "centre_eV": null, "lower_mark_eV": null, "upper_mark_eV": -1.6}, "S 3p": {"electrons_per_atom": 5.0, "centre_eV": -2.55, "lower_mark_eV": -4.6, "upper_mark_eV": -0.4}}, "states_at_the_fermi_level_per_eV_per_atom": 0.54, "mean_states_per_eV_per_atom_in_ranges_from_the_fermi_level": {"−1.5 to 0 eV": 0.81, "−0.3 to 0 eV": 0.83, "0 to 0.3 eV": 0.42, "0 to 1.5 eV": 0.084}, "shares_at_the_fermi_level_percent": {"S 3p": 70, "Ag 4d": 26, "Al 3p": 1, "the rest": 4}, "states_at_the_fermi_level_per_eV_per_atom_of_its_element": {"Ag 4d": 0.56, "Al 3p": 0.031, "S 3p": 0.75}}, "structure": {"cell": {"a": 5.706, "c": 10.873}, "sites": [["Ag", "2a", 0, 0, 0], ["Ag", "2c", 0, 0.5, 0.25], ["Mg", "2b", 0, 0, 0.5], ["Al", "2d", 0, 0.5, 0.75], ["S", "8g", 0.2241, 0.2649, 0.6322]], "relaxed_in": "r²SCAN", "starting_structure": "a calculated one from the Alexandria database"}, "ground_state": {"method": "r²SCAN", "program": "our DFT code", "energy_above_hull_meV_per_atom": 91, "magnetic_order": "ferromagnetic"}, "notes_on_the_results": {"notes": ["Part of Al 3p lies far down, among the s bands, which pull its lower mark down to −12.5 eV, and can pull its centre too, which comes out at −6.66 eV, so neither is given as a value.", "Within 1.5 eV of the Fermi level the density of states, per eV and atom and averaged over about 0.1 eV, is highest (0.95) at −0.80 eV. Within 1.5 eV of the Fermi level it is lowest (0.000) at the upper end of that range.", "The remaining notes are on the crystal's structure and ground state.", "DFT often gives a metal weak moments that the real one lacks, so this one's may not be real."]}, "run_times": {"this_property": ["Our DFT code, r²SCAN single point with density of states (8 atoms, 7×7×7 k-mesh, 13×13×13 k-mesh for the density of states, spin-polarised): 41 s on 16 vCPUs (AMD EPYC)."]}}